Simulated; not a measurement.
{"formula": "La2Nb2N5", "space_group": "C2/m", "property": "orbital make-up of the electronic states", "method": {"name": "r²SCAN, with Löwdin's projections of the states", "program": "our DFT code", "known_error": "In our tests on 61 crystals, our DFT code and VASP agreed within 0.05 eV on a centre and 1 point on a share nine times in ten, but another choice of orbitals often changes a share by 10 to 60% of itself, and typically moves a centre by 0.1 eV, or by 0.3 for an early metal's d and 0.7 for a metal's p."}, "notes": ["Our DFT code projects the states on free atoms' orbitals, made orthogonal by Löwdin's method, and our own script averages over energy, so counts and shares are approximate.", "A shell's centre is the mean energy of the middle 80% of its filled states, over all its element's atoms, and its marks are the means around their 10% and 90% points. Its count includes its share of the bonds, so a formally empty shell has one too.", "What a shell has below the lowest energy that is counted, as in the 2s bands of N, O and F, is left out, so its count can be short.", "Energies are from the Fermi level, and states are counted down to −12 eV. A shell may have gaps between its marks, so its centre is a mean and needn't be a level. Weight in a distant band can pull a mark far out, and the centre too.", "Densities of states are of both spins, and are converged to about 5%, except beside narrow peaks and in dips. Those at the Fermi level are averaged over about 0.1 eV, so beside a steep edge they take in its tail.", "The rest of the states lies in shells that aren't named, such as most elements' outer s, or in no orbital, as between the atoms. Most metals' empty p shells aren't projected on, so their neighbours' counts and shares take in part of that weight.", "The d shell of La is wide enough to take in part of the neighbours' states, so its weight in the filled states and at the Fermi level can be too high.", "The f shell of La is empty in the free atom, so its count is mixed in from other states, and its weight in the filled states and at the Fermi level depends much on the projection."], "values": {"filled_shells": {"La 5d": {"electrons_per_atom": 1.4, "centre_eV": -3.76, "lower_mark_eV": -5.2, "upper_mark_eV": -1.6}, "La 4f": {"electrons_per_atom": 0.2, "centre_eV": -2.68, "lower_mark_eV": -4.6, "upper_mark_eV": -1.2}, "Nb 4d": {"electrons_per_atom": 3.0, "centre_eV": -4.39, "lower_mark_eV": -5.8, "upper_mark_eV": -1.7}, "N 2p": {"electrons_per_atom": 4.0, "centre_eV": -3.69, "lower_mark_eV": -5.5, "upper_mark_eV": -1.9}}, "states_at_the_fermi_level_per_eV_per_atom": 0.17, "mean_states_per_eV_per_atom_in_ranges_from_the_fermi_level": {"−1.5 to 0 eV": 0.081, "−0.3 to 0 eV": 0.18, "0 to 0.3 eV": 0.14, "0 to 1.5 eV": 0.29}, "shares_at_the_fermi_level_percent": {"Nb 4d": 47, "N 2p": 28, "La 5d": 18, "La 4f": 4, "the rest": 3}, "states_at_the_fermi_level_per_eV_per_atom_of_its_element": {"La 5d": 0.14, "La 4f": 0.03, "Nb 4d": 0.36, "N 2p": 0.085}}, "structure": {"cell": {"a": 11.449, "b": 4.271, "c": 5.783, "beta": 111.31}, "sites": [["La", "4i", 0.3954, 0, 0.6696], ["Nb", "4i", 0.1564, 0, 0.8875], ["N", "2a", 0, 0, 0], ["N", "4i", 0.1615, 0, 0.5656], ["N", "4i", 0.3473, 0, 0.0899]], "relaxed_in": "r²SCAN", "starting_structure": "a calculated one from the Alexandria database"}, "ground_state": {"method": "r²SCAN", "program": "our DFT code", "energy_above_hull_meV_per_atom": 40, "magnetic_order": "none"}, "notes_on_the_results": {"notes": ["Within 1.5 eV of the Fermi level the density of states, per eV and atom and averaged over about 0.1 eV, is highest (0.59) at the upper end of that range. Within 1.5 eV of the Fermi level it is lowest (0.003) at −1.20 eV."]}, "run_times": {"this_property": ["Our DFT code, r²SCAN single point with density of states (9 atoms, 567 k-points, 3,468-point k-mesh for the density of states): 36 s on 16 vCPUs (AMD EPYC)."]}}